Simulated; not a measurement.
{"formula": "FrCeTe2", "space_group": "R-3m", "property": "relaxed structure and formation energy", "method": {"name": "r²SCAN+rVV10", "program": "dft", "known_error": "On compounds with a large volume per atom in our tests, it missed measured formation enthalpies by 0.06 eV per atom and volumes by 1.7% on average."}, "notes": ["Two compounds that might be among its lowest competing phases, Fr₃Ce₁₁Te₁₈ (structure by analogy, space group C2/m, with 32 atoms in its primitive cell) and FrCe₃Te₅ (structure by analogy, space group Pnma, with 36 atoms in its primitive cell), went uncalculated, so the energy above the hull may be too low.", "A learned potential took the relaxation's first steps, and DFT finished it. No distortion of lower symmetry was looked for, except any that an order of spins or orbitals brings, so the crystal may be unstable against one.", "The values with spin–orbit coupling rest on a further run, with no atom moved and the spins started along c. All the others leave it out.", "The hull is built from a list of measured and predicted phases of these elements, in the same method. Most of those were relaxed by a learned potential and then loosely by DFT, which in a few left the potential's cell as it was.", "The formation energy is relative to bcc Fr (a calculated form, as the solid has never been made), fcc Ce and trigonal Te.", "Our list of phases has no other structure of this formula, so none was compared.", "Nearly all the compounds of Fr from which the hull is built are copies of like elements' compounds, so a missing competing phase is likelier than usual.", "r²SCAN leaves the 4f electron of trivalent Ce at the Fermi level, which can make an insulator a metal. A partly filled 4f shell has several states in r²SCAN, and a calculation can end in one that is up to 0.1 eV per atom above the lowest.", "Francium has no stable isotope, so this crystal is radioactive.", "Its gap is called direct or indirect in the zone of the magnetic cell, which is twice as large as the crystal's primitive cell and folds its bands.", "r²SCAN+rVV10 can choose the wrong magnetic order, or give one to a crystal that really has none.", "The moment on Ce is the spin alone, without the orbital moment, which opposes the spin and is usually larger."], "caution": "Some of these results are doubtful; see the notes after them.", "structure": {"cell": {"a": 4.694, "c": 27.074}, "sites": [["Fr", "3a", 0, 0, 0], ["Ce", "3b", 0, 0, 0.5], ["Te", "6c", 0, 0, 0.2308]], "relaxed_in": "r²SCAN+rVV10", "before_relaxation": {"source": "a guess, made by putting other elements into another crystal's structure, with its cell estimated from like compounds, by learned potentials and a fit to DFT's volumes", "space_group": "R-3m", "cell": {"a": 4.774, "c": 27.211}, "sites": [["Fr", "3a", 0, 0, 0], ["Ce", "3b", 0, 0, 0.5], ["Te", "6c", 0, 0, 0.2316]]}}, "values": {"formation_energy_eV_per_atom": -1.639, "energy_above_hull_meV_per_atom": 0, "band_gap_eV": 1.01, "gap_is_direct": true, "least_direct_gap_eV": 1.01, "density_g_per_cm3": 5.96, "volume_Å3_per_atom": 43.06, "magnetic_order": "antiferromagnetic", "kind_of_order_is_decided_in_this_method": true, "net_moment_μB_per_formula_unit": 0.0, "formation_energy_with_spin_orbit_eV_per_atom": -1.635, "band_gap_with_spin_orbit_eV": 0.93, "dimensions_of_bonding": 3, "is_polar": false, "nearest_neighbours_Å": {"Ce–Te": 3.22, "Fr–Te": 3.88}, "neighbours": {"Fr": "6 Te at 3.88 Å", "Ce": "6 Te at 3.22 Å [CeTe₆ octahedron, angles 86 to 94°]", "Te": "3 Ce at 3.22 Å and 3 Fr at 3.88 Å"}, "lowest_mixture_of_other_formulas": [{"formula": "Ce2Te3", "space_group": "Pnma", "share_of_atoms": 0.625, "formation_energy_eV_per_atom": -1.74, "structure_is_from": "the Materials Project"}, {"formula": "Fr2Te", "space_group": "Pnma", "share_of_atoms": 0.375, "formation_energy_eV_per_atom": -1.177, "structure_is_by_analogy": true}], "energy_above_that_mixture_meV_per_atom": -110}, "notes_on_the_results": {"notes": ["The lowest orders that were compared lie within 1 meV per magnetic atom of each other, so in this method the crystal would order only below about 10 K, if at all, unless other pairs of spins couple more strongly.", "Through its 6 Te, Ce shares edges with 6 Ce. That count leaves out Fr.", "The relaxed crystal is itself among the listed phases, one built by analogy with a form of CsNdTe₂.", "Beside the open 4f shell of trivalent Ce, the gap in r²SCAN+rVV10 usually opens at the 4f levels, and one of this size was typically a third of HSE06's in our tests."]}, "run_times": {"relaxation_and_ground_state": ["The learned potential PET-MAD, first guess at the structure, which DFT may not use (4 atoms): 12 s on 4 vCPUs (AMD EPYC).", "r²SCAN+rVV10 single point, 8 runs: from 8 s (4 atoms, 108 k-points, light settings) to 71 s (4 atoms, 50 k-points, spin-polarised) on 4 vCPUs, summing to 4.5 min.", "r²SCAN+rVV10 relaxation, 3 runs (spin-polarised): from 25 s (4 atoms, 256 k-points, 2 steps) to 3.3 min (8 atoms, 128 k-points, 2 steps) on 16 vCPUs (Intel Xeon), summing to 5.1 min.", "r²SCAN+rVV10 single point with band energies, 2 runs (8 atoms, 128 k-points, spin-polarised): 1.9 min (bands at 64 k-points) and 3.8 min (bands at 38 k-points) on 16 vCPUs (Intel Xeon).", "r²SCAN+rVV10 single point with band energies (8 atoms, 25 k-points, bands at 10 k-points, spin-polarised): 6.1 min on 4 vCPUs (Intel Xeon).", "r²SCAN+rVV10+SOC single point with band energies (8 atoms, 25 k-points, bands at 10 k-points): 2.7 min on 16 vCPUs (AMD EPYC).", "Together these used 4.3 vCPU-hours."]}}